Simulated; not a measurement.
{"material": "P4/mmm Ba₂Nb₅O₉(001) on P2₁3 PdGa(100)", "family": "joints between two conductors", "design": {"substrate": "PdGa", "film": "Ba2Nb5O9", "fit": 1}, "method": "One abrupt interface between two stoichiometric slabs in vacuum, at 0 K, with the film strained to the substrate. Indices are on the axes of each space group's standard setting. Each crystal was relaxed beforehand in r²SCAN+rVV10 in VASP. The learned potential PET-MAD ranked its faces and endings, and with D3 chose the arrangement, and but for magnetic metals and some other magnets set the film's thinning and inner displacements and each slab's far face, which DFT holds as they are. r²SCAN+rVV10 in our DFT code (PAW, 480 eV, dipole correction) relaxed up to 6 Å on each side of the interface, and the same atoms of each slab alone, for up to three pairs of endings. The values are those of the pair with the highest work of separation less the cost of its two cuts, which is the potential's less what the bare slabs gain in DFT.", "check_against_measurements": {"summary": "The works were compared with published values for 30 pairs. The 6 pairs of solid elements, whose values rest on estimated surface energies, were 0.27 J/m² off (root mean square), but the 24 of a metal on a carbide, nitride or boride, mostly measured as liquid drops and then raised by 28% (the median by which the solid metals' calculated surface energies exceed their liquids' measured surface tensions), were 1.3 J/m² too high on average, and their differences hardly beat predicting none (1.15 against 1.26 J/m²). The work functions of 41 faces, nearly all of elements, were 0.31 eV off, and 0.11 eV too low on average. Works between other compounds, and the distance, are unchecked. About a fifth of the library was added after this comparison: most of its magnets, ordered alloys and semimetals, every crystal of over 24 atoms, and those with Pr, Nd or a noble gas.", "properties": {"work of separation": {"bar": "missed, with an error in a change of 1.18 J/m², against a bar of 0.45 and 1.44 for predicting no change", "least_change_taken_as_resolved": "1.45 J/m²"}, "contact potential": {"bar": "missed, with an error in a change of 0.41 eV, against a bar of 0.30 and 0.82 for predicting no change", "least_change_taken_as_resolved": "0.45 eV"}}}, "warnings": ["Nothing tests how far the two crystals would react in time, or whether this interface could be grown. Other faces, endings or oxygen contents can give very different values."], "substrate": {"formula": "PdGa", "space_group": "P2_13", "lattice_lengths_A": [4.889, 4.889, 4.889], "face": "(100)", "cells_in_the_ending": 1, "outer_planes_before_relaxing": "PdGa, PdGa at 1.0 Å, PdGa at 2.5 Å", "on_the_relaxed_bare_face": "each element's outermost atom lies at a depth of 0.0 Å for Ga and 0.0 Å for Pd", "bare_work_function_eV": 4.55}, "film": {"formula": "Ba2Nb5O9", "space_group": "P4/mmm", "lattice_lengths_A": [4.168, 4.168, 12.203], "face": "(001)", "cells_in_the_ending": 1, "outer_planes_before_relaxing": "BaO, NbO₂ at 2.1 Å", "on_the_relaxed_bare_face": "each element's outermost atom lies at a depth of 0.0 Å for O, 0.1 Å for Ba and 1.9 Å for Nb", "note": "The lattice lengths are the unstrained crystal's, and the bare levels the strained film's.", "bare_work_function_eV": 1.74}, "fit": "5 cells of Ba₂Nb₅O₉(001) on 4 of PdGa(100), with [2-10] along [010], in 95.6 Å² and 160 atoms; the film is strained by +4.9% and +4.9% in the plane and −2.9% along its normal", "values": {"work_of_separation_J_per_m2": 1.16, "shortest_distance_across_A": 2.99, "contact_potential_eV": -2.81}, "standard_errors": {"work_of_separation_J_per_m2": 0.01, "contact_potential_eV": 0.9, "shortest_distance_across_A": 0.46}, "definitions": {"work_of_separation_J_per_m2": "The energy to part the interface into two relaxed slabs, with the film still strained.", "shortest_distance_across_A": "The shortest distance between an atom of the substrate and one of the film.", "contact_potential_eV": "The film's work function less the substrate's, on the bare faces that join.", "standard_errors": "Rough allowances for tied endings, a field in a slab, charge in r²SCAN's bands or a semimetal's gap on the k-mesh. They aren't statistical, and leave out the method's own error."}, "search": ["the learned potential PET-MAD, with D3's dispersion, relaxed 32 placings of 2 pairs of endings, and has a work of separation of 1.36 J/m² for this one", "PdGa ends, before relaxing and in one cell of its face, in PdGa, PdGa at 1.0 Å, PdGa at 2.5 Å", "Ba₂Nb₅O₉ ends, before relaxing and in one cell of its face, in BaO, NbO₂ at 2.1 Å"], "other_endings": ["in the same DFT with Ba₂Nb₅O₉ ending in NbO₂, Nb₂O at 2.1 Å, which ranks 0.04 J/m² behind: contact potential −1.01 eV and work of separation 1.15 J/m², with a bare work function of 3.54 eV for Ba₂Nb₅O₉ and O–Ga nearest across (its joined cell's furthest atom, of Pd, moved 0.44 Å)", "another pair of endings ties with the first, in this ranking or in the potential's alone, so its values could have come first"], "bonding": "shortest distance across 2.99 Å (Ba–Pd, the film's atom first); contacts within 1.17 times their covalent radii and 0.7 Å of both atoms' shortest: Ba–Pd 8.4 per nm² at 2.99–4.10 Å, Ba–Ga 6.3 per nm² at 3.20–3.73 Å", "structure": {"cell_A": [[9.779, 0.0, 0.0], [0.0, 9.779, 0.0], [0.0, 0.0, 38.4]], "symbols": "Pd Ga Ga Pd Pd Ga Ga Pd Pd Ga Ga Pd Pd Ga Ga Pd Pd Ga Ga Pd Pd Ga Ga Pd Pd Ga Ga Pd Pd Ga Ga Pd Pd Ga Ga Pd Pd Ga Ga Pd Pd Ga Ga Pd Pd Ga Ga Pd Pd Ga Ga Pd Pd Ga Ga Pd Pd Ga Ga Pd Pd Ga Ga Pd Pd Ga Ga Pd Pd Ga Ga Pd Pd Ga Ga Pd Pd Ga Ga Pd O O Nb Nb Nb O Nb O O Ba O Nb O O O Ba O O Nb Nb Nb O Nb O O Ba O Nb O O O Ba O O Nb Nb Nb O Nb O O Ba O Nb O O O Ba O O Nb Nb Nb O Nb O O Ba O Nb O O O Ba O O Nb Nb Nb O Nb O O Ba O Nb O O O Ba", "substrate_atoms": 80, "positions_from_the_learned_potential_A": [[0.78, 4.26, 7.6], [1.67, 1.85, 7.55], [3.24, 4.17, 8.24], [4.15, 1.75, 8.45], [1.73, 0.76, 9.94], [0.75, 3.23, 9.93], [4.11, 0.78, 10.81], [3.15, 3.18, 10.88], [0.7, 4.19, 12.28], [1.68, 1.68, 12.36], [3.18, 4.14, 13.23], [4.17, 1.74, 13.28], [1.72, 0.75, 14.74], [0.75, 3.23, 14.8], [4.13, 0.76, 15.65], [3.14, 3.19, 15.66], [0.73, 4.2, 17.21], [1.61, 1.76, 17.32], [3.2, 4.22, 18.12], [4.08, 1.78, 18.03], [0.78, 9.15, 7.6], [1.67, 6.74, 7.55], [3.24, 9.06, 8.24], [4.15, 6.64, 8.45], [1.73, 5.65, 9.94], [0.75, 8.12, 9.93], [4.11, 5.67, 10.81], [3.15, 8.07, 10.88], [0.7, 9.08, 12.28], [1.68, 6.57, 12.36], [3.18, 9.04, 13.23], [4.16, 6.63, 13.27], [1.71, 5.63, 14.74], [0.75, 8.11, 14.79], [4.12, 5.62, 15.61], [3.14, 8.08, 15.64], [0.75, 9.1, 17.18], [1.66, 6.62, 17.42], [3.23, 9.12, 18.01], [4.12, 6.66, 17.93], [5.67, 4.26, 7.6], [6.56, 1.85, 7.55], [8.13, 4.17, 8.24], [9.04, 1.75, 8.45], [6.62, 0.76, 9.94], [5.64, 3.23, 9.93], [9.0, 0.78, 10.81], [8.04, 3.18, 10.88], [5.59, 4.19, 12.28], [6.57, 1.68, 12.36], [8.07, 4.15, 13.23], [9.06, 1.75, 13.29], [6.61, 0.74, 14.74], [5.65, 3.21, 14.79], [9.03, 0.82, 15.69], [8.03, 3.2, 15.67], [5.6, 4.18, 17.19], [6.53, 1.7, 17.33], [8.05, 4.29, 18.0], [8.96, 1.82, 18.14], [5.67, 9.15, 7.6], [6.56, 6.74, 7.55], [8.13, 9.06, 8.24], [9.04, 6.64, 8.45], [6.62, 5.65, 9.94], [5.64, 8.12, 9.93], [9.0, 5.67, 10.81], [8.04, 8.07, 10.88], [5.59, 9.08, 12.28], [6.57, 6.57, 12.36], [8.08, 9.05, 13.21], [9.06, 6.63, 13.27], [6.61, 5.63, 14.74], [5.64, 8.09, 14.77], [9.02, 5.66, 15.66], [8.04, 8.08, 15.6], [5.62, 9.04, 17.14], [6.56, 6.61, 17.43], [8.09, 9.19, 17.85], [9.0, 6.72, 18.0], [3.15, 9.07, 30.85], [0.23, 0.27, 30.85], [1.22, 8.11, 30.71], [3.16, 9.08, 28.84], [0.23, 0.27, 28.84], [2.18, 1.25, 28.76], [1.21, 8.1, 26.91], [3.16, 9.07, 26.73], [0.23, 0.27, 26.73], [2.13, 1.15, 25.01], [1.25, 8.24, 24.78], [1.07, 7.8, 22.89], [3.22, 9.09, 22.81], [0.06, 0.34, 22.96], [1.09, 8.32, 21.1], [1.84, 0.97, 20.71], [5.11, 5.16, 30.85], [2.19, 6.14, 30.85], [3.17, 4.2, 30.71], [5.12, 5.17, 28.84], [2.19, 6.14, 28.84], [4.14, 7.12, 28.76], [3.16, 4.19, 26.91], [5.12, 5.16, 26.73], [2.19, 6.14, 26.73], [4.12, 7.02, 25.02], [3.23, 4.29, 24.76], [3.13, 3.86, 22.87], [5.28, 5.03, 22.91], [2.07, 6.22, 22.89], [3.2, 4.44, 21.09], [4.22, 6.88, 20.89], [9.02, 7.11, 30.85], [6.1, 8.1, 30.85], [7.08, 6.15, 30.71], [9.03, 7.12, 28.84], [6.1, 8.09, 28.84], [8.05, 9.08, 28.76], [7.08, 6.14, 26.91], [9.03, 7.12, 26.73], [6.1, 8.1, 26.73], [8.01, 8.98, 25.02], [7.11, 6.22, 24.77], [7.02, 5.79, 22.89], [9.11, 7.07, 22.95], [5.91, 8.17, 23.02], [6.97, 6.44, 21.15], [7.94, 8.84, 20.98], [1.2, 3.2, 30.85], [8.05, 4.18, 30.85], [9.04, 2.24, 30.71], [1.21, 3.21, 28.84], [8.05, 4.18, 28.84], [0.23, 5.16, 28.76], [9.03, 2.23, 26.91], [1.21, 3.21, 26.73], [8.05, 4.19, 26.73], [0.22, 5.06, 25.01], [9.1, 2.4, 24.79], [8.93, 2.0, 22.89], [1.38, 3.17, 22.89], [8.05, 4.22, 22.83], [9.22, 2.36, 21.06], [0.38, 4.85, 20.71], [7.06, 1.25, 30.85], [4.14, 2.23, 30.85], [5.13, 0.28, 30.71], [7.08, 1.26, 28.84], [4.14, 2.22, 28.84], [6.09, 3.21, 28.76], [5.12, 0.27, 26.91], [7.07, 1.25, 26.73], [4.14, 2.23, 26.73], [6.06, 3.1, 25.02], [5.12, 0.45, 24.78], [4.97, 0.02, 22.88], [7.19, 1.32, 22.92], [4.08, 2.23, 22.81], [5.4, 0.36, 21.1], [5.96, 2.85, 20.65]], "relaxed_positions_A": [[0.78, 4.26, 7.6], [1.67, 1.85, 7.55], [3.24, 4.17, 8.24], [4.15, 1.75, 8.45], [1.73, 0.76, 9.94], [0.75, 3.23, 9.93], [4.11, 0.78, 10.81], [3.15, 3.18, 10.88], [0.7, 4.19, 12.28], [1.68, 1.68, 12.36], [3.19, 4.13, 13.24], [4.18, 1.74, 13.29], [1.74, 0.73, 14.74], [0.74, 3.23, 14.81], [4.14, 0.76, 15.65], [3.13, 3.18, 15.69], [0.73, 4.24, 17.21], [1.59, 1.78, 17.31], [3.2, 4.27, 18.1], [4.07, 1.8, 18.03], [0.78, 9.15, 7.6], [1.67, 6.74, 7.55], [3.24, 9.06, 8.24], [4.15, 6.64, 8.45], [1.73, 5.65, 9.94], [0.75, 8.12, 9.93], [4.11, 5.67, 10.81], [3.15, 8.07, 10.88], [0.7, 9.08, 12.28], [1.68, 6.57, 12.36], [3.19, 9.03, 13.24], [4.17, 6.63, 13.28], [1.73, 5.62, 14.74], [0.75, 8.11, 14.8], [4.14, 5.62, 15.61], [3.13, 8.06, 15.67], [0.75, 9.13, 17.16], [1.63, 6.65, 17.42], [3.23, 9.15, 18.02], [4.11, 6.68, 17.95], [5.67, 4.26, 7.6], [6.56, 1.85, 7.55], [8.13, 4.17, 8.24], [9.04, 1.75, 8.45], [6.62, 0.76, 9.94], [5.64, 3.23, 9.93], [9.0, 0.78, 10.81], [8.04, 3.18, 10.88], [5.59, 4.19, 12.28], [6.57, 1.68, 12.36], [8.08, 4.14, 13.24], [9.07, 1.75, 13.3], [6.64, 0.72, 14.74], [5.64, 3.21, 14.8], [9.05, 0.82, 15.67], [8.02, 3.19, 15.71], [5.6, 4.21, 17.19], [6.5, 1.72, 17.32], [8.06, 4.35, 18.0], [8.96, 1.87, 18.1], [5.67, 9.15, 7.6], [6.56, 6.74, 7.55], [8.13, 9.06, 8.24], [9.04, 6.64, 8.45], [6.62, 5.65, 9.94], [5.64, 8.12, 9.93], [9.0, 5.67, 10.81], [8.04, 8.07, 10.88], [5.59, 9.08, 12.28], [6.57, 6.57, 12.36], [8.09, 9.04, 13.23], [9.07, 6.63, 13.29], [6.64, 5.61, 14.74], [5.63, 8.09, 14.78], [9.04, 5.67, 15.66], [8.02, 8.07, 15.64], [5.62, 9.07, 17.14], [6.54, 6.63, 17.41], [8.1, 9.25, 17.88], [9.0, 6.77, 18.02], [3.14, 9.06, 30.87], [0.22, 0.27, 30.87], [1.21, 8.1, 30.72], [3.16, 9.07, 28.86], [0.22, 0.26, 28.86], [2.18, 1.25, 28.78], [1.2, 8.09, 26.93], [3.16, 9.07, 26.75], [0.22, 0.27, 26.75], [2.13, 1.14, 25.02], [1.23, 8.23, 24.8], [1.08, 7.8, 22.92], [3.21, 9.08, 22.85], [0.07, 0.34, 22.97], [1.1, 8.31, 21.13], [1.81, 0.97, 20.77], [5.1, 5.15, 30.87], [2.18, 6.13, 30.87], [3.17, 4.19, 30.72], [5.11, 5.16, 28.86], [2.18, 6.13, 28.86], [4.13, 7.11, 28.78], [3.16, 4.18, 26.93], [5.11, 5.15, 26.75], [2.18, 6.13, 26.75], [4.11, 7.02, 25.03], [3.23, 4.28, 24.79], [3.12, 3.85, 22.9], [5.28, 5.03, 22.94], [2.09, 6.21, 22.92], [3.21, 4.43, 21.13], [4.2, 6.87, 20.94], [9.01, 7.11, 30.87], [6.09, 8.09, 30.87], [7.08, 6.14, 30.72], [9.03, 7.12, 28.86], [6.09, 8.08, 28.86], [8.04, 9.07, 28.78], [7.07, 6.14, 26.93], [9.02, 7.11, 26.75], [6.09, 8.09, 26.75], [8.01, 8.97, 25.03], [7.11, 6.21, 24.8], [7.02, 5.78, 22.92], [9.11, 7.06, 22.96], [5.92, 8.18, 23.05], [6.96, 6.43, 21.18], [7.91, 8.81, 21.04], [1.19, 3.2, 30.87], [8.05, 4.18, 30.87], [9.03, 2.23, 30.72], [1.2, 3.2, 28.86], [8.05, 4.17, 28.86], [0.22, 5.16, 28.78], [9.02, 2.22, 26.93], [1.2, 3.2, 26.75], [8.05, 4.18, 26.75], [0.21, 5.06, 25.03], [9.1, 2.39, 24.81], [8.92, 2.0, 22.92], [1.37, 3.17, 22.92], [8.06, 4.21, 22.86], [9.23, 2.39, 21.1], [0.37, 4.86, 20.76], [7.06, 1.24, 30.87], [4.14, 2.22, 30.87], [5.12, 0.28, 30.72], [7.07, 1.25, 28.86], [4.14, 2.22, 28.86], [6.09, 3.2, 28.78], [5.11, 0.27, 26.93], [7.07, 1.24, 26.75], [4.13, 2.22, 26.75], [6.06, 3.1, 25.04], [5.11, 0.44, 24.81], [4.96, 0.02, 22.91], [7.18, 1.32, 22.94], [4.08, 2.22, 22.84], [5.39, 0.37, 21.14], [5.95, 2.85, 20.68]], "largest_force_eV_per_A": 0.021}, "run_times": ["structure search with the learned potential PET-MAD and D3 (160 atoms): 391 s on 16 vCPUs (AMD EPYC).", "r²SCAN+rVV10 relaxation of a slab in our DFT code, 4 runs (80 to 160 atoms): 121 to 868 s each on 16 vCPUs (Intel Xeon).", "r²SCAN+rVV10 single point of a slab in our DFT code, 2 runs (160 atoms): 307 to 455 s each on 60 vCPUs (Intel Xeon).", "r²SCAN+rVV10 single point of a slab in our DFT code, 2 runs (80 atoms): 120 to 246 s each on 16 vCPUs (AMD EPYC, Intel Xeon).", "r²SCAN+rVV10 relaxation of a slab in our DFT code (80 atoms): 1,557 s on 16 vCPUs (Intel Xeon).", "r²SCAN+rVV10 single point of a slab in our DFT code (80 atoms): 412 s on 16 vCPUs (Intel Xeon)."]}